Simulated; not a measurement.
{"formula": "EuCd2P2", "space_group": "P-3m1", "property": "relaxed structure and ground state", "method": {"name": "vdW-DF-cx", "program": "VASP 6.6.1", "in_general": "The crystal is relaxed with density functional theory in VASP, a plane-wave PAW code, using vdW-DF-cx, a nonlocal van der Waals functional, with spin. DFT starts from a learned potential's guess (PET-MAD or PET-OMat) where that lies near the starting structure, and from the starting structure too where the guess goes far. A few collinear magnetic orders are tried wherever a moment survives, and the relaxation keeps the starting symmetry unless such an order lowers it. All this is at 0 K, for perfectly ordered crystals, without zero-point energy, spin–orbit coupling or a Hubbard U. VASP gives the energies, forces and stresses, and our own optimiser moves the atoms and the cell, with the stress corrected for the finite cutoff."}, "caution": "Some of these results are doubtful; see the notes after them.", "values": {"volume_Å3_per_atom": 22.23, "density_g_per_cm3": 6.55, "formation_energy_eV_per_atom": -0.646, "band_gap_eV": 0.0, "magnetic_order": "ferromagnetic", "net_spin_moment_μB_per_formula_unit": 6.99, "largest_atomic_spin_moment_μB": 6.73}, "structure": {"cell": {"a": 4.301, "c": 6.939}, "sites": [["Eu", "1a", 0, 0, 0], ["Cd", "2d", "1/3", "2/3", 0.361], ["P", "2d", "1/3", "2/3", 0.7595]], "relaxed_in": "vdW-DF-cx", "starting_structure": "a calculated one from the Materials Project", "before_relaxation": {"space_group": "P-3m1", "cell": {"a": 4.34, "c": 7.133}, "sites": [["Eu", "1a", 0, 0, 0], ["Cd", "2d", "1/3", "2/3", 0.3616], ["P", "2d", "1/3", "2/3", 0.753]]}}, "notes_on_the_results": {"notes": ["Relaxed EuCd₂P₂: space group P-3m1, 5 atoms in the primitive cell, 22.23 Å³ per atom, 6.55 g/cm³", "Neighbours: Eu has 6 P at 2.99 Å and 6 Cd at 3.53 Å [EuP₆ octahedron]. Cd has 4 P (3 at 2.62 and 1 at 2.76 Å), 3 Cd at 3.14 Å and 3 Eu at 3.53 Å [CdP₄ tetrahedron]. P has 4 Cd (3 at 2.62 and 1 at 2.76 Å) and 3 Eu at 2.99 Å.", "Formation energy: −0.646 eV per atom, from bcc Eu (space group Im-3m, antiferromagnetic in vdW-DF-cx), hcp Cd (space group P6_3/mmc) and black P (space group Cmce; measured enthalpies usually start from red P or else from white P, which lies higher).", "Magnetism: undecided, since the lowest states are too close to rank with confidence. One has opposed spins and no net moment, and the results here are for another, which is ferromagnetic, with a net moment of 6.99 μB per formula unit (μ₀M = 0.733 T). The moments within atomic spheres, whose radii are about 0.4 of each atom's shortest bond and so grow with it, are Eu 6.73 μB.", "This is the lowest state found from seven collinear starts. On the structure relaxed from parallel spins, rougher runs with fewer k-points give the states these energies in meV per Eu, by the share of Eu–Eu pairs that are opposed: parallel, 0; none at 4.30 Å, all at 6.94 Å and none at 7.45 Å, +5.2; 1/3 at 4.30 Å, none at 6.94 Å and 2/3 at 7.45 Å, +12.4; 2/3 at 4.30 Å, all at 6.94 Å and 2/3 at 7.45 Å, +18.0. With the full k-points, and relaxed only where that promised a gain, the best other state lies 4.7 meV per Eu higher. The list leaves out further states, from +18.7 up.", "Band gap (vdW-DF-cx): none, as the valence and conduction bands overlap, by at least 0.18 eV. The density of states at the Fermi level, averaged over about 0.1 eV, is 0.11 per eV per atom. Its spin polarisation is 90%, in favour of the majority spin. It is on the verge of being a half-metal, and isn't counted as one: the minority spin has a gap of 1.04 eV, with the Fermi level within 0.05 eV of its upper edge. But vdW-DF-cx puts europium's filled 4f states too high, which often closes a gap, and makes what is said of the two spins unreliable. The electrons here nearly fill whole bands, so the real crystal may well be a semiconductor."], "on_the_method": {"caveats": ["The density of states at the Fermi level, averaged over about 0.1 eV, is 0.11 per eV per atom. Its spin polarisation is 90%, in favour of the majority spin. It is on the verge of being a half-metal, and isn't counted as one: the minority spin has a gap of 1.04 eV, with the Fermi level within 0.05 eV of its upper edge. But vdW-DF-cx puts europium's filled 4f states too high, which often closes a gap, and makes what is said of the two spins unreliable."]}}, "run_times": {"this_calculation": ["VASP, vdW-DF-cx single point, 7 runs (spin-polarised): from 37 s (5 atoms, 75 k-points, light settings) to 3.3 min (10 atoms, 144 k-points, light settings) on 16 vCPUs, summing to 14 min.", "VASP, vdW-DF-cx single point, 3 runs (20 atoms, 72 k-points, spin-polarised, light settings): 4.7 to 6.3 min each on 32 vCPUs, summing to 16 min.", "The learned potential PET-OMat, finite-difference Hessian to precondition DFT's relaxation (5 atoms): 13 s on 4 vCPUs (AMD EPYC).", "VASP, vdW-DF-cx relaxation (5 atoms, 240 k-points, spin-polarised, 6 steps): 7.6 min on 16 vCPUs (AMD EPYC).", "VASP, vdW-DF-cx single point with band energies (5 atoms, 450 k-points, bands at 585 k-points, spin-polarised): 9.3 min on 16 vCPUs (AMD EPYC).", "Together these used 17 vCPU-hours."]}}